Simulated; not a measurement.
{"formula": "K4W2O6S2·3H2O", "space_group": "C2/c", "property": "orbital make-up of the electronic states", "method": {"name": "r²SCAN, with Löwdin's projections of the states", "program": "our DFT code", "known_error": "In our tests on 61 crystals, our DFT code and VASP agreed within 0.05 eV on a centre and 1 point on a share nine times in ten, but another choice of orbitals often changes a share by 10 to 60% of itself, and typically moves a centre by 0.1 eV, or by 0.3 for an early metal's d and 0.7 for a metal's p."}, "notes": ["Our DFT code projects the states on free atoms' orbitals, made orthogonal by Löwdin's method, and our own script averages over energy, so counts and shares are approximate.", "A shell's centre is the mean energy of the middle 80% of its filled states, over all its element's atoms, and its marks are the means around their 10% and 90% points. Its count includes its share of the bonds, so a formally empty shell has one too.", "What a shell has below the lowest energy that is counted, as in the 2s bands of N, O and F, is left out, so its count can be short.", "Energies are from the valence-band top, and states are counted down to −12 eV, or −17 for K 3p. A shell may have gaps between its marks, so its centre is a mean and needn't be a level. Weight in a distant band can pull a mark far out, and the centre too.", "The shares of the highest filled and the lowest empty state are means over any states that are degenerate with them. Those within 0.3 eV can differ, since a flatter band nearby can outweigh that state.", "The rest of the states lies in shells that aren't named, such as most elements' outer s, or in no orbital, as between the atoms. Most metals' empty p shells aren't projected on, so their neighbours' counts and shares take in part of that weight.", "These states are calculated without spin–orbit coupling, which would split W 5d.", "The remaining notes are on the crystal's structure and ground state.", "In a wide-gap oxide of Ti, V, Nb, Ta, Mo or W, the gap in r²SCAN is typically 0 to 15% below the measured edge of absorption, by our tests."], "values": {"filled_shells": {"K 3p": {"electrons_per_atom": 6.0, "centre_eV": -11.51, "lower_mark_eV": -11.7, "upper_mark_eV": -11.4}, "W 5d": {"electrons_per_atom": 3.5, "centre_eV": -3.53, "lower_mark_eV": -5.1, "upper_mark_eV": -2.7}, "O 2p": {"electrons_per_atom": 4.9, "centre_eV": -2.61, "lower_mark_eV": -5.7, "upper_mark_eV": -1.1}, "H 1s": {"electrons_per_atom": 0.4, "centre_eV": -6.64, "lower_mark_eV": -7.1, "upper_mark_eV": -4.0}, "S 3p": {"electrons_per_atom": 4.8, "centre_eV": -0.68, "lower_mark_eV": -2.6, "upper_mark_eV": -0.1}}, "shares_within_0.3_eV_of_the_valence_band_top_percent": {"S 3p": 73, "O 2p": 22, "W 5d": 2, "the rest": 2}, "shares_within_0.3_eV_of_the_conduction_band_bottom_percent": {"W 5d": 54, "O 2p": 25, "S 3p": 9, "H 1s": 1, "the rest": 11}, "shares_of_the_highest_filled_state_percent": {"S 3p": 75, "O 2p": 21, "W 5d": 2, "the rest": 2}, "shares_of_the_lowest_empty_state_percent": {"W 5d": 53, "O 2p": 23, "S 3p": 8, "H 1s": 1, "the rest": 16}}, "structure": {"cell": {"a": 9.9, "b": 8.361, "c": 18.52, "beta": 99.3}, "sites": [["K", "8f", 0.0684, 0.1942, 0.0619], ["K", "8f", 0.2074, 0.0128, 0.7858], ["W", "8f", 0.0743, 0.3835, 0.8794], ["O", "4e", 0, 0.2085, 0.25], ["O", "8f", 0.0206, 0.4414, 0.1496], ["O", "8f", 0.1621, 0.41, 0.9696], ["O", "8f", 0.1939, 0.1132, 0.429], ["O", "8f", 0.1986, 0.3422, 0.8237], ["H", "8f", 0.005, 0.2833, 0.2098], ["H", "8f", 0.2397, 0.305, 0.5784], ["H", "8f", 0.2449, 0.0431, 0.4662], ["S", "8f", 0.0663, 0.1729, 0.6233]], "relaxed_in": "r²SCAN", "starting_structure": "a calculated one from the Materials Project"}, "ground_state": {"method": "r²SCAN", "program": "our DFT code", "energy_above_hull_meV_per_atom": 0, "magnetic_order": "none"}, "notes_on_the_results": {"notes": ["The highest energy at which K 3p holds most of the states is −11.35 eV, and the next band begins 0.55 eV above that."]}, "run_times": {"this_property": ["Our DFT code, r²SCAN single point with density of states (46 atoms, 48 k-points, 243-point k-mesh for the density of states): 94 s on 16 vCPUs (AMD EPYC)."]}}